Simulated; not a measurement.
{"formula": "WMo2O6", "space_group": "P4_2/mnm", "property": "shifts of the vibrations at Γ with pressure", "method": {"name": "harmonic modes at Γ, from force constants by displacements in r²SCAN+U, in cells with 2% less and more volume, with the shape and atoms relaxed, in the same magnetic order", "program": "The DFT code, with our own scripts for the modes and their slopes", "known_error": "We haven't tested a magnet's slopes against measurement, but in 14 insulators without moments, half of 62 measured slopes, all under 10 cm⁻¹ per GPa, were met within 0.4."}, "notes": ["A Grüneisen parameter is −d ln ν/d ln V, and a slope is that times the frequency over the bulk modulus, both at zero pressure and 0 K.", "In our tests, two codes' Grüneisen parameters differed by up to 0.15 for lines above 170 cm⁻¹, and mostly by up to 0.4 for those from 90 to 150, and none under 90 was compared. For a line near 90 cm⁻¹ that pressure softens fast, they were −5.9 and −4.4.", "Polar modes are taken at their transverse frequencies.", "The values leave out spin–orbit coupling.", "The remaining notes are on the crystal's structure and ground state.", "The gap in r²SCAN+U may be too narrow, but a U on Mo or W can also open a gap in a crystal that is really a metal.", "r²SCAN+U can choose the wrong magnetic order, or give one to a crystal that really has none."], "caution": "The crystal's structure or ground state is in some doubt; see the notes after the results.", "values": {"highest_mode_slope_cm-1_per_GPa": 3.6, "highest_mode_gruneisen_parameter": 0.96, "least_gruneisen_parameter_of_modes_from_50_cm-1": -6.2, "modes": [{"frequency_cm-1": 83, "symmetry": "Eu", "allowed_in": "infrared", "gruneisen_parameter": -0.6, "slope_cm-1_per_GPa": -0.2, "kinetic_energy_and_motion": "W 64%, Mo 24%"}, {"frequency_cm-1": 131, "symmetry": "B1g", "allowed_in": "Raman", "gruneisen_parameter": -6.2, "slope_cm-1_per_GPa": -3.7, "kinetic_energy_and_motion": "O 100%"}, {"frequency_cm-1": 155, "symmetry": "Eg", "allowed_in": "Raman", "gruneisen_parameter": -0.1, "slope_cm-1_per_GPa": 0.0, "kinetic_energy_and_motion": "Mo 89%"}, {"frequency_cm-1": 156, "symmetry": "B1u", "allowed_in": "neither Raman nor infrared", "gruneisen_parameter": -0.2, "slope_cm-1_per_GPa": -0.2, "kinetic_energy_and_motion": "Mo 50%, W 41%"}, {"frequency_cm-1": 201, "symmetry": "B1u", "allowed_in": "neither Raman nor infrared", "gruneisen_parameter": 0.59, "slope_cm-1_per_GPa": 0.5, "kinetic_energy_and_motion": "W 49%, Mo 35%, O 16%"}, {"frequency_cm-1": 214, "symmetry": "A2g", "allowed_in": "neither Raman nor infrared", "gruneisen_parameter": -1.67, "slope_cm-1_per_GPa": -1.6, "kinetic_energy_and_motion": "O 100%"}, {"frequency_cm-1": 225, "symmetry": "Eg", "allowed_in": "Raman", "gruneisen_parameter": 1.57, "slope_cm-1_per_GPa": 1.6, "kinetic_energy_and_motion": "Mo 92%"}, {"frequency_cm-1": 228, "symmetry": "Eu", "allowed_in": "infrared", "gruneisen_parameter": 0.63, "slope_cm-1_per_GPa": 0.7, "kinetic_energy_and_motion": "W 52%, Mo 41%"}, {"frequency_cm-1": 249, "symmetry": "B2g", "allowed_in": "Raman", "gruneisen_parameter": 0.84, "slope_cm-1_per_GPa": 0.9, "kinetic_energy_and_motion": "Mo 90%"}, {"frequency_cm-1": 252, "symmetry": "A2u", "allowed_in": "infrared", "gruneisen_parameter": 0.04, "slope_cm-1_per_GPa": 0.0, "kinetic_energy_and_motion": "W 58%, Mo 26%, O 16%"}, {"frequency_cm-1": 254, "symmetry": "A1g", "allowed_in": "Raman", "gruneisen_parameter": 0.86, "slope_cm-1_per_GPa": 1.0, "kinetic_energy_and_motion": "Mo 97%"}, {"frequency_cm-1": 262, "symmetry": "A1u", "allowed_in": "neither Raman nor infrared", "gruneisen_parameter": -0.91, "slope_cm-1_per_GPa": -1.1, "kinetic_energy_and_motion": "O 100%"}, {"frequency_cm-1": 272, "symmetry": "Eu", "allowed_in": "infrared", "gruneisen_parameter": 0.92, "slope_cm-1_per_GPa": 1.1, "kinetic_energy_and_motion": "O 53%, Mo 42%"}, {"frequency_cm-1": 283, "symmetry": "Eu", "allowed_in": "infrared", "gruneisen_parameter": 0.69, "slope_cm-1_per_GPa": 0.9, "kinetic_energy_and_motion": "O 40%, W 31%, Mo 29%"}, {"frequency_cm-1": 288, "symmetry": "Eg", "allowed_in": "Raman", "gruneisen_parameter": -0.07, "slope_cm-1_per_GPa": -0.1, "kinetic_energy_and_motion": "O 94%"}, {"frequency_cm-1": 298, "symmetry": "B2u", "allowed_in": "neither Raman nor infrared", "gruneisen_parameter": -0.53, "slope_cm-1_per_GPa": -0.7, "kinetic_energy_and_motion": "O 100%"}, {"frequency_cm-1": 321, "symmetry": "Eu", "allowed_in": "infrared", "gruneisen_parameter": -0.06, "slope_cm-1_per_GPa": -0.1, "kinetic_energy_and_motion": "O 85%"}, {"frequency_cm-1": 361, "symmetry": "A2u", "allowed_in": "infrared", "gruneisen_parameter": 2.03, "slope_cm-1_per_GPa": 3.4, "kinetic_energy_and_motion": "O 68%, Mo 32%"}, {"frequency_cm-1": 400, "symmetry": "A2g", "allowed_in": "neither Raman nor infrared", "gruneisen_parameter": 0.06, "slope_cm-1_per_GPa": 0.1, "kinetic_energy_and_motion": "O 100%"}, {"frequency_cm-1": 403, "symmetry": "B1g", "allowed_in": "Raman", "gruneisen_parameter": 0.07, "slope_cm-1_per_GPa": 0.1, "kinetic_energy_and_motion": "O 100%"}, {"frequency_cm-1": 417, "symmetry": "B1u", "allowed_in": "neither Raman nor infrared", "gruneisen_parameter": 2.14, "slope_cm-1_per_GPa": 4.1, "kinetic_energy_and_motion": "O 89%"}, {"frequency_cm-1": 419, "symmetry": "Eg", "allowed_in": "Raman", "gruneisen_parameter": 2.0, "slope_cm-1_per_GPa": 3.8, "kinetic_energy_and_motion": "O 90%"}, {"frequency_cm-1": 435, "symmetry": "Eu", "allowed_in": "infrared", "gruneisen_parameter": 1.75, "slope_cm-1_per_GPa": 3.5, "kinetic_energy_and_motion": "O 93%"}, {"frequency_cm-1": 491, "symmetry": "Eg", "allowed_in": "Raman", "gruneisen_parameter": 1.14, "slope_cm-1_per_GPa": 2.6, "kinetic_energy_and_motion": "O 98%"}, {"frequency_cm-1": 498, "symmetry": "A2u", "allowed_in": "infrared", "gruneisen_parameter": 1.06, "slope_cm-1_per_GPa": 2.4, "kinetic_energy_and_motion": "O 99%"}, {"frequency_cm-1": 507, "symmetry": "Eu", "allowed_in": "infrared", "gruneisen_parameter": 2.31, "slope_cm-1_per_GPa": 5.4, "kinetic_energy_and_motion": "O 94%; stretches W–O"}, {"frequency_cm-1": 509, "symmetry": "A1g", "allowed_in": "Raman", "gruneisen_parameter": 1.61, "slope_cm-1_per_GPa": 3.7, "kinetic_energy_and_motion": "O 98%"}, {"frequency_cm-1": 521, "symmetry": "B1u", "allowed_in": "neither Raman nor infrared", "gruneisen_parameter": 1.02, "slope_cm-1_per_GPa": 2.4, "kinetic_energy_and_motion": "O 94%"}, {"frequency_cm-1": 602, "symmetry": "Eu", "allowed_in": "infrared", "gruneisen_parameter": 1.98, "slope_cm-1_per_GPa": 5.5, "kinetic_energy_and_motion": "O 97%; stretches W–O"}, {"frequency_cm-1": 604, "symmetry": "B2g", "allowed_in": "Raman", "gruneisen_parameter": 1.26, "slope_cm-1_per_GPa": 3.5, "kinetic_energy_and_motion": "O 91%"}, {"frequency_cm-1": 611, "symmetry": "Eg", "allowed_in": "Raman", "gruneisen_parameter": 1.7, "slope_cm-1_per_GPa": 4.8, "kinetic_energy_and_motion": "O 98%; stretches W–O"}, {"frequency_cm-1": 648, "symmetry": "B2g", "allowed_in": "Raman", "gruneisen_parameter": 1.76, "slope_cm-1_per_GPa": 5.2, "kinetic_energy_and_motion": "O 100%; stretches W–O"}, {"frequency_cm-1": 652, "symmetry": "A1g", "allowed_in": "Raman", "gruneisen_parameter": 1.93, "slope_cm-1_per_GPa": 5.8, "kinetic_energy_and_motion": "O 100%; stretches W–O"}, {"frequency_cm-1": 668, "symmetry": "A2u", "allowed_in": "infrared", "gruneisen_parameter": 1.57, "slope_cm-1_per_GPa": 4.8, "kinetic_energy_and_motion": "O 97%; stretches W–O"}, {"frequency_cm-1": 732, "symmetry": "B1u", "allowed_in": "neither Raman nor infrared", "gruneisen_parameter": 1.14, "slope_cm-1_per_GPa": 3.8, "kinetic_energy_and_motion": "O 91%; stretches W–O"}, {"frequency_cm-1": 815, "symmetry": "A1g", "allowed_in": "Raman", "gruneisen_parameter": 0.95, "slope_cm-1_per_GPa": 3.5, "kinetic_energy_and_motion": "O 100%; stretches W–O"}, {"frequency_cm-1": 819, "symmetry": "B2g", "allowed_in": "Raman", "gruneisen_parameter": 0.96, "slope_cm-1_per_GPa": 3.6, "kinetic_energy_and_motion": "O 99%; stretches W–O"}], "bulk_modulus_GPa": 219, "percent_change_of_axes_for_1_percent_of_volume": {"a": 0.38, "c": 0.25}}, "structure": {"cell": {"a": 4.776, "c": 9.368}, "sites": [["W", "2a", 0, 0, 0], ["Mo", "4e", 0, 0, 0.3359], ["O", "4f", 0.2873, 0.2873, 0], ["O", "8j", 0.3106, 0.3106, 0.3477]], "relaxed_in": "r²SCAN+U (U = 3 eV on W and 2.7 eV on Mo)", "starting_structure": "a calculated one from the Alexandria database"}, "ground_state": {"method": "r²SCAN+U", "program": "dft", "energy_above_hull_meV_per_atom": 0, "magnetic_order": "antiferromagnetic"}, "notes_on_the_results": {"notes": ["A separate calculation of its harmonic spectrum, by frozen waves, found no imaginary mode at its own wavevectors.", "The remaining notes are on the crystal's structure and ground state.", "A U works against bonds between atoms of Mo or W, and favours moments in their place. In this crystal, atoms of Mo or W have moments, and their polyhedra share edges or faces. Not all such neighbours really bond. But if these do, their moments, their couplings and the gap may be false, and a form with shorter bonds may be more stable. An oxide may also seem much more stable than it is: of 36 with such moments, the U lowered the energy above the hull in 28, and by over 100 meV per atom in 11."]}, "run_times": {"this_property": ["r²SCAN+U relaxation in a fixed cell, 5 runs (18 atoms, 192 k-points, spin-polarised): from 20 s (2 steps) to 37 s (5 steps) on 16 vCPUs, summing to 2.4 min.", "r²SCAN+U finite-difference Γ-point phonons with their ground state, 3 runs (18 atoms, 64 k-points, spin-polarised): 3.2 to 4.4 min each on 16 vCPUs (Intel Xeon), summing to 11 min.", "Together these used 3.7 vCPU-hours."]}}